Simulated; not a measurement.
{"formula": "SrZn2F6", "space_group": "P-31m", "property": "elastic stiffness", "method": {"name": "r²SCAN, from the stresses under strains of about 1% with the atoms relaxed, at 0 K", "program": "dft", "known_error": "In our tests of r²SCAN on semiconductors and insulators without moments, the bulk modulus was typically 6% from the measured one (167 crystals), and the shear modulus 4%, mostly too high (57)."}, "notes": ["The constants are the independent ones, in Voigt's notation, with x along a and y in the plane of a and b.", "The first three moduli are a polycrystal's, as Hill's means of Reuss's and Voigt's bounds, and they give the sound speeds and the Debye temperature. The hydrostatic bulk modulus is a single crystal's, in the limit of zero pressure. The minimum conductivity is Cahill's estimate of what vibrations alone would carry in the same solid fully disordered, at high temperature, and isn't the crystal's.", "An elastically stable crystal can still have unstable vibrations.", "The remaining notes are on the crystal's structure and ground state.", "The gap of a halide in r²SCAN is typically 25 to 35% too narrow, by our tests."], "structure": {"cell": {"a": 5.308, "c": 5.215}, "sites": [["Sr", "1a", 0, 0, 0], ["Zn", "2d", "1/3", "2/3", 0.5], ["F", "6k", 0.3648, 0, 0.2853]], "relaxed_in": "r²SCAN", "starting_structure": "a calculated one from the Alexandria database"}, "values": {"bulk_modulus_GPa": 75.0, "shear_modulus_GPa": 26.4, "young_modulus_GPa": 70.9, "poisson_ratio": 0.34, "elastically_stable": true, "elastic_constants_GPa": {"C11": 117, "C12": 66.3, "C13": 58.8, "C33": 85.9, "C44": 38.0, "C15": 13.3}, "density_g_per_cm3": 4.34, "hydrostatic_bulk_modulus_GPa": 73.6, "bulk_modulus_bounds_GPa": [73.6, 76.4], "shear_modulus_bounds_GPa": [23.4, 29.4], "universal_anisotropy_index": 1.3, "bulk_over_shear_modulus": 2.84, "young_moduli_along_x_y_z_GPa": [59.1, 59.1, 48.2], "linear_compressibilities_along_x_y_z_per_TPa": [3.07, 3.07, 7.44], "longitudinal_sound_speed_km_per_s": 5.04, "transverse_sound_speed_km_per_s": 2.47, "mean_sound_speed_km_per_s": 2.77, "debye_temperature_K": 341, "minimum_lattice_thermal_conductivity_W_per_m_K": 0.95}, "ground_state": {"method": "r²SCAN", "program": "dft", "energy_above_hull_meV_per_atom": 13, "magnetic_order": "none"}, "run_times": {"this_property": ["r²SCAN relaxation in a fixed cell for the elastic constants, 5 runs (9 atoms, 150 k-points): from 10 s to 29 s (both of those: 4 steps) on 4 vCPUs, summing to 78 s."]}}